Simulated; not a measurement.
{"fragment": "CH2CH2I", "formula": "C2H4I", "covered_by": "I*, 5 in the cell, or 4.9 a nm²", "face": "Ru(0001)", "about": "Part of a network of reactions for the thermal atomic layer deposition of Ru on itself. The slab was cut from the crystal at rev-vdW-DF2's lattice (a = 2.711, c = 4.276 Å), and is 6.4 Å thick, with its lowest 50% of atoms held. In rev-vdW-DF2's tests of this slab with Cl, CO and an adatom, a finer k-mesh than the energies' moved an energy of adsorption by up to 0.01 eV (0.5%), a wider cell (where the site was the same) by 0.01 eV (0.6%), and more held layers by 0.07 eV (3.3%), where the percentages are of those energies' mean size.", "method": "Plane-wave PAW DFT in our DFT code. rev-vdW-DF2 made the structures and vibrations, from starts that learned potentials proposed, and r²SCAN+rVV10, optB88-vdW and RPBE are single points on those structures. optB88-vdW is close kin to rev-vdW-DF2, so their agreement shows little. RPBE has no dispersion, so it binds large fragments too weakly, to the slab and to each other. A star marks what is adsorbed. Energies are electronic, with no zero-point energy unless they say so. PET-MAD ran with D3 dispersion. The slab is Ru64, with its lowest 32 atoms held, in a cell of 1.02 nm² by 25 Å, with a dipole correction. Its k-mesh is 2×2 shifted for structures and 3×3 shifted for energies, which are extrapolated from a Gaussian smearing of 0.2 eV. Each energy had a search for lower electronic states. rev-vdW-DF2's also tested for a magnet, and the other methods have spin only where it found one. In a bond or a structure the slab's atoms are marked (s) and the layer's (l), and z is from the slab's highest atom under the layer alone. Atoms count as bonded within 1.22 times the sum of their covalent radii plus 0.1 Å, and hollows of different stacking aren't told apart. Wavenumbers are with the slab held still, so by the reduced mass the stretch of a bond to one of its atoms is too low, by up to about half where that atom is much the lighter. The layer is held still too, so the stretch of a heavy atom's bond to one of its light atoms can be several times too low. The layer's copies are spectators, and whatever the equation names is added to them. Every structure has that same count, which stay whole on the slab but are arranged anew, and its energy is taken against the layer alone, as its own search arranged it, which needn't be the lowest way. What is added can squeeze the spectators into the rest of a small cell, which can cost more than on a wide face at this coverage. Only a metal atom that is added, bare or in a complex, may bond to spectators, and not if one of its ligands is their like. Any other bond to one counts as another species, and so as another step. Whether such a layer would form, or last at a process's temperature, isn't tested here.", "the_layer_alone_in_rev-vdW-DF2": {"copies_by_their_bonds": {"I to 3 Ru": 4, "I to 2 Ru": 1}}, "known_errors": ["Against 9 binding energies of H, O and small molecules on Ru, Rh and Ir, derived from measurements, the mean absolute error was 0.33 eV (29% of the mean size) in rev-vdW-DF2, 0.49 (43%) in r²SCAN+rVV10, 0.33 (29%) in optB88-vdW and 0.29 (25%) in RPBE. In rev-vdW-DF2, all of them were too strong. RPBE's error is mostly that of NH₃ and two alkanes, which it binds too weakly or not at all. In rev-vdW-DF2, 7 differences between them of over 0.2 eV (0.61 on average) were 25% off, and 100% had the right sign. So rev-vdW-DF2 missed our pass mark (0.2 eV and 25%, with differences under 50% off and 85% right in sign). Trends between faces are barely tested. No measured case had a halogen, a precursor or a large ligand, or was on Mo or a compound.", "That check is of clean faces. Among spectators only two values were checked, water's binding among O on Ru and CO's barrier to burning among O on Rh (with 0.44 of a layer, against the measured 0.5), and the mean absolute error was 0.18 eV (20% of the mean size) in rev-vdW-DF2, 0.33 (37%) in r²SCAN+rVV10, 0.18 (21%) in optB88-vdW and 0.27 (30%) in RPBE. These are too few for a pass.", "A lower arrangement may exist. A fragment that is no step's reactant has seldom had such a start.", "Of 161 random states and tops on covered faces, a search twice as long from another seed found one lower by over 0.1 eV for 29 (18%), by 1.12 eV at most, and only a higher one for 25. It found one for 1 of the 2 that had none.", "In 14 random cases with no spin in the narrower cells, VASP's r²SCAN+rVV10 gave the saddles' heights over their two ends within 0.008 eV of this program's on average (1.0% of their mean size), and 0.04 eV at worst."], "search": "The learned potential PET-MAD relaxed 72 starts, and then 32 changes to the lowest. Some were set aside, as it broke up (25 starts); it bonded to a spectator (13 starts). Another learned potential relaxed the lowest again. DFT relaxed 5 of the proposed structures.", "reaction": "2 CH4(g) + HI(g) → CH2CH2I* + 2.5 H2(g)", "its_energy_eV": {"covered": {"rev-vdW-DF2": 1.36, "r²SCAN+rVV10": 1.42, "optB88-vdW": 1.33, "RPBE": 3.17, "range": "1.84 eV, 101% of their mean size (0.09 eV without RPBE)", "signs": "agree"}}, "in_rev-vdW-DF2": {"bonded": "C to 1 Ru; I to 2 Ru", "bonds_to_the_slab_Å": {"C1–Ru(s)": [2.23], "I7–Ru(s)": [2.66, 3.2]}, "own_bonds_Å": {"C1–H2": 1.1, "C1–H3": 1.1, "C1–C4": 1.47, "C4–H5": 1.09, "C4–H6": 1.1, "C4–I7": 2.33}, "bader_charge_e": -0.18, "bader_charges_e": {"C1": -0.19, "H2": 0.0, "H3": 0.01, "C4": -0.11, "H5": 0.03, "H6": 0.03, "I7": 0.04}, "work_function_eV": {"the_layer_alone": 4.36, "with_it": 4.14}, "wavenumbers_cm-1": "45 68 112 122 158 226 278 451 541 755 890 1000 1048 1093 1198 1378 1411 2954 2987 3017 3063", "to_the_nearest_spectators_Å": ["H3–I(l) 2.85", "I7–I(l) 3.75", "I7–I(l) 3.90"], "structure_Å": "C1 0.00 0.00 2.28; H2 -1.01 0.39 2.45; H3 0.73 0.82 2.34; C4 0.35 -1.01 3.29; H5 1.34 -0.89 3.75; H6 -0.42 -1.22 4.05; I7 0.64 -3.18 2.50; Ru(s) -0.03 -0.30 0.07; Ru(s) 1.30 -2.67 -0.02; Ru(s) -0.03 -5.06 0.01; I(l) 2.04 3.35 2.40; I(l) 0.15 -6.89 2.27; I(l) -3.02 -1.84 2.27"}, "notes": ["On the clean face it relaxed to C2H4* + I*."], "doubts": ["Some of these results are doubtful; see the notes after them."], "notes_on_the_results": {"doubts": ["In rev-vdW-DF2 1 of 5 starts of CH2CH2I* didn't stay as they were. The lowest of those became C2H4* + I*, 0.77 eV below the given state, which may be short-lived."]}, "run_times": ["a search for a fragment's layers with the learned potential PET-MAD (74 atoms): 681 s on 16 vCPUs (AMD EPYC).", "anneals by molecular dynamics, and relaxations with a learned potential, and not DFT (69 atoms): 105 s on one shared H100.", "relaxations with a learned potential, and not DFT, 2 runs (69 to 76 atoms): 1 to 2 s each on one shared H100.", "rev-vdW-DF2 relaxation of a slab in our DFT code, 9 runs (69 to 76 atoms): 34 to 555 s each on 16 vCPUs (AMD EPYC, Intel Xeon).", "rev-vdW-DF2 single point on a slab in our DFT code, with a search for lower electronic states, 5 runs (69 to 76 atoms): 26 to 847 s each on 16 vCPUs (AMD EPYC, Intel Xeon).", "a search for a fragment's poses with the learned potential PET-MAD (71 atoms): 662 s on 16 vCPUs (AMD EPYC).", "a search for a fragment's poses among spectators with the learned potential PET-MAD (76 atoms): 460 s on 16 vCPUs (Intel Xeon).", "r²SCAN+rVV10 single point on a slab in our DFT code, with a search for lower electronic states, 2 runs (69 to 76 atoms): 163 to 498 s each on 16 vCPUs (AMD EPYC, Intel Xeon).", "optB88-vdW single point on a slab in our DFT code, with a search for lower electronic states, 2 runs (69 to 76 atoms): 50 to 63 s each on 16 vCPUs (AMD EPYC, Intel Xeon).", "RPBE single point on a slab in our DFT code, with a search for lower electronic states, 2 runs (69 to 76 atoms): 62 to 73 s each on 16 vCPUs (AMD EPYC).", "rev-vdW-DF2 force constants of an adsorbate by finite differences in our DFT code, 2 runs (76 atoms): 285 to 439 s each on 16 vCPUs (AMD EPYC, Intel Xeon)."]}